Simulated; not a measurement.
{"formula": "CH8BeF4LiNO", "space_group": "P2_1/c", "property": "relaxed structure and formation energy", "method": {"name": "r²SCAN+rVV10", "program": "dft", "known_error": "On molecular and organic crystals with hydrogen in our tests, none with a Hubbard U, it put 14 formation energies 0.1 eV per atom below their measured enthalpies, and made volumes 5% too small, on average. Its competing phases and elements may have used any of our builds. Put on one zero, their energies agreed within 0.13 meV per atom in nine of ten, but about one magnetic run in fifty ended in another state."}, "notes": ["The hull is built from a list of measured and predicted phases of these elements, in the same method. Most of those were relaxed by a learned potential and then loosely by DFT, which in a few left the potential's cell as it was.", "The formation energy leaves out zero-point energy, which matters with so much hydrogen, and in our tests those of compounds rich in N–H bonds lay 0.06 to 0.19 eV per atom below their measured enthalpies.", "The groups are judged by their atoms' distances, and leave out bonds to metals.", "A label such as H1 counts that element's sites, in the structure's order.", "Our list of phases has no other structure of this formula, so none was compared.", "The gap in r²SCAN+rVV10 is typically 20 to 30% too narrow, by our tests."], "values": {"formation_energy_eV_per_atom": -1.547, "energy_above_hull_meV_per_atom": 34, "cohesive_energy_eV_per_atom": 4.08, "band_gap_eV": 6.61, "gap_is_direct": false, "least_direct_gap_eV": 6.63, "density_g_per_cm3": 1.68, "volume_Å3_per_atom": 8.24, "magnetic_order": "none", "covalent_groups_of_non_metals_per_formula_unit": {"CH6N": 1, "H2O": 1}, "dimensions_of_bonding": 2, "is_polar": false, "nearest_neighbours_Å": {"O–H": 0.97, "N–H": 1.03, "C–H": 1.09, "Be–F": 1.52, "Li–F": 1.82}, "neighbours": {"Li": "4 F (2 at 1.82, 1 at 1.85 and 1 at 1.87 Å) [LiF₄ tetrahedron, angles 103 to 118°]", "Be": "4 F at 1.52 to 1.57 Å [BeF₄ tetrahedron]", "C": "3 H at 1.09 Å and 1 N at 1.48 Å", "O": "2 H at 0.97 and 0.99 Å (106° apart)", "N": "3 H at 1.03 Å and 1 C at 1.48 Å", "H1, H2 and H3": "1 N at 1.03 Å, facing 1 F at 1.80 to 1.91 Å (N–H···F 148 to 173°)", "H4, H5 and H7": "1 C at 1.09 Å", "H6": "1 O at 0.97 Å, facing 1 F at 1.71 Å (O–H···F 174°)", "H8": "1 O at 0.99 Å, facing 1 O at 1.71 Å (O–H···O 178°)", "F1": "1 Be at 1.57 Å and 2 Li at 1.85 and 1.87 Å", "F2 and F3": "1 Be at 1.52 to 1.55 Å and 1 Li at 1.82 Å", "F4": "1 Be at 1.56 Å"}, "shortest_distances_of_other_pairs_Å": {"Li–Be": 2.92, "Li–Li": 3.07, "Be–Be": 3.96}, "lowest_mixture_of_other_formulas": [{"formula": "(NH4)2BeF4", "space_group": "Pna2_1", "share_of_atoms": 0.441, "formation_energy_eV_per_atom": -1.504}, {"formula": "Li2BeF4", "space_group": "Pnma", "share_of_atoms": 0.206, "formation_energy_eV_per_atom": -3.357, "structure_is_by_analogy": true}, {"formula": "H2O", "space_group": "R-3", "share_of_atoms": 0.176, "formation_energy_eV_per_atom": -1.067, "structure_is_from": "the Materials Project"}, {"formula": "CH4", "space_group": "I-43m", "share_of_atoms": 0.147, "formation_energy_eV_per_atom": -0.258, "structure_is_from": "the Materials Project"}, {"formula": "C", "share_of_atoms": 0.029}], "energy_above_that_mixture_meV_per_atom": 34}, "measured": ["Measured at an unlisted temperature: a = 12.567 Å, b = 4.849 Å, c = 9.974 Å and β = 100.63° (Gerrard and Weller, Journal of the Chemical Society Dalton Transactions, 2002; COD 7011988). The relaxed volume is 6.2% smaller. In the measured cell, the relaxed fractional coordinates put the farthest atom 0.32 Å from its measured place.", "Measured: volume 8.79 Å³/atom (293 K, diffraction)."], "structure": {"cell": {"a": 12.166, "b": 4.717, "c": 9.889, "beta": 98.98}, "sites": [["Li", "4e", 0.0058, 0.1737, 0.3502], ["Be", "4e", 0.1295, 0.1724, 0.1172], ["C", "4e", 0.3412, 0.7347, 0.485], ["O", "4e", 0.4573, 0.2286, 0.2824], ["N", "4e", 0.235, 0.7338, 0.3879], ["H", "4e", 0.17, 0.7321, 0.4428], ["H", "4e", 0.2281, 0.5867, 0.8285], ["H", "4e", 0.2284, 0.5582, 0.325], ["H", "4e", 0.3403, 0.5856, 0.0536], ["H", "4e", 0.3476, 0.538, 0.543], ["H", "4e", 0.3771, 0.2399, 0.2544], ["H", "4e", 0.4109, 0.7531, 0.4289], ["H", "4e", 0.4872, 0.086, 0.7599], ["F", "4e", 0.026, 0.2086, 0.6755], ["F", "4e", 0.1199, 0.655, 0.6122], ["F", "4e", 0.1325, 0.2149, 0.4734], ["F", "4e", 0.2353, 0.2517, 0.7209]], "relaxed_in": "r²SCAN+rVV10", "before_relaxation": {"source": "a measured one from the Crystallography Open Database", "space_group": "P2_1/c", "cell": {"a": 12.567, "b": 4.849, "c": 9.974, "beta": 100.63}, "sites": [["Li", "4e", 0.004, 0.1843, 0.3524], ["Be", "4e", 0.1299, 0.1917, 0.1268], ["C", "4e", 0.3379, 0.7404, 0.4801], ["O", "4e", 0.4535, 0.2242, 0.2542], ["N", "4e", 0.228, 0.7216, 0.3953], ["H", "4e", 0.176, 0.732, 0.443], ["H", "4e", 0.216, 0.637, 0.84], ["H", "4e", 0.219, 0.575, 0.348], ["H", "4e", 0.339, 0.604, 0.043], ["H", "4e", 0.35, 0.598, 0.55], ["H", "4e", 0.392, 0.241, 0.232], ["H", "4e", 0.394, 0.737, 0.434], ["H", "4e", 0.483, 0.116, 0.756], ["F", "4e", 0.0343, 0.1814, 0.6868], ["F", "4e", 0.1156, 0.6257, 0.6198], ["F", "4e", 0.1277, 0.1982, 0.4829], ["F", "4e", 0.2363, 0.2445, 0.7266]]}}, "notes_on_the_results": {"notes": ["DFT reaches this structure both by itself and after a learned potential has taken the relaxation's first steps. No distortion of lower symmetry was looked for, except any that an order of spins or orbitals brings, so the crystal may be unstable against one.", "Its volume ends 6% smaller than in the measured structure from which it began. The calculation leaves out thermal and zero-point expansion.", "Through its 4 F, Li shares corners with 2 Li (Li–F–Li 111°) and 4 Be. Through its 4 F, Be shares corners with 4 Li. That count leaves out C, O and N.", "The strongest bonds, judged by their lengths, form layers and separate CH₃NH₃ and H₂O groups, and the shortest contact between those is H–F at 1.71 Å. Between atoms other than H it is O–F at 2.68 Å.", "The formation energy is relative to bcc Li, hcp Be, graphite, O₂ molecules, N₂ molecules, H₂ molecules and F₂ molecules.", "The Li₂BeF₄ in the mixture lies 9 meV per atom below a measured form, which is in space group R-3 (COD 2310361).", "The relaxed crystal is itself among the listed phases, one from the Materials Project, and the Materials Project or the COD lists a sample in its space group.", "No moments survive from a start with parallel spins.", "The band gap is indirect, from a point near k = (0.5, 0.17, 0) to Γ. The least direct gap lies at Γ. Here k is in the reciprocal axes of the conventional cell."]}, "run_times": {"relaxation_and_ground_state": ["The learned potential PET-MAD, first guess at the structure, which DFT may not use (68 atoms): 36 s on 4 vCPUs (AMD EPYC).", "r²SCAN+rVV10 single point, 2 runs (68 atoms, 18 k-points, spin-polarised): 16 to 19 s each on 16 vCPUs (AMD EPYC).", "r²SCAN+rVV10 relaxation, 4 runs (68 atoms): from 17 s (12 k-points, 5 steps) to 27 s (18 k-points, 10 steps) on 16 vCPUs (AMD EPYC), summing to 91 s.", "r²SCAN+rVV10 single point with band energies, 2 runs (68 atoms, 24 k-points): 18 s (bands at 21 k-points) and 25 s (bands at 61 k-points) on 16 vCPUs (AMD EPYC).", "Together these used 47 vCPU-minutes."]}}